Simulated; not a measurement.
{"formula": "Ta3Te4", "space_group": "C2/m", "property": "magnetic moments under pressure", "method": {"name": "r²SCAN, from cells of slightly less and more volume with the shape and atoms relaxed, at 0 K", "program": "dft", "known_error": "In our tests of r²SCAN on three strongly magnetic metals, the net moment's fall with pressure was within 12% of the measured one in two of them, but three times too small in YFe₂, and in 29 crystals whose d ln m/d ln V was 1 or more, another meta-GGA found no magnetic order in half, and typically differed by a factor of two in the rest."}, "notes": ["The values leave out spin–orbit coupling.", "The remaining notes are on the crystal's structure and ground state.", "The magnetic orders were compared without spin–orbit coupling, which is strong on Ta, and can change which is lowest."], "caution": "The crystal's structure or ground state is in some doubt; see the notes after the results.", "values": {"log_moment_slope_with_log_volume": 4.63, "hydrostatic_bulk_modulus_GPa": 73.2}, "structure": {"cell": {"a": 15.066, "b": 3.621, "c": 6.814, "beta": 114.56}, "sites": [["Ta", "2a", 0, 0, 0], ["Ta", "4i", 0.2551, 0, 0.3374], ["Te", "4i", 0.0987, 0, 0.4463], ["Te", "4i", 0.3598, 0, 0.026]], "relaxed_in": "r²SCAN", "starting_structure": "a guess, made by putting other elements into a known structure and scaling its cell"}, "ground_state": {"method": "r²SCAN", "program": "dft", "energy_above_hull_meV_per_atom": 140, "magnetic_order": "antiferromagnetic"}, "notes_on_the_results": {"notes": ["With 2% less and more volume (steps of 0.02 in ln V), and the shape and atoms relaxed, in the same magnetic order, the pressure changes by +1.59 and −1.34 GPa, which is a bulk modulus of 73.2 GPa. Each 1% of volume changes a by 0.35%, b by 0.42% and c by 0.36%, and the angles too.", "The integral of the spin density's size, which is 0.16 μB per atom, changes by −9.11% when squeezed and by +9.40% when stretched, so d ln m/d ln V is 4.63.", "The remaining notes are on the crystal's structure and ground state.", "Another structure of this formula, one built by analogy with a form of Nb₃Te₄, in space group P6_3/m, lies 78 meV per atom below the crystal.", "Only some starts reach its moments, and DFT often gives such a metal moments that the real one lacks, so this one's may not be real."]}, "run_times": {"this_property": ["r²SCAN relaxation in a fixed cell, 9 runs (14 atoms, 336 k-points, spin-polarised): from 82 s (3 steps) to 2.4 min (5 steps) on 16 vCPUs (AMD EPYC), summing to 17 min."]}}